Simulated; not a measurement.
{"formula": "La3YZr4O14", "space_group": "R-3m", "property": "dielectric response", "method": {"name": "r²SCAN perturbation theory, at 0 K", "program": "dft"}, "notes": ["The indices and the reflectance, at normal incidence, hold well below the gap and above the vibrations, and the polarisability is by Clausius and Mossotti's relation. A single permittivity is a mean over directions, and the single index and the reflectance follow from the mean electronic permittivity. The principal indices are listed lowest first, and the birefringence is their spread.", "Tensors have x along a and y in the plane of a and b, and a Born tensor is that of the atom at its site's listed position, with a row for each direction of the field. An element's sites are numbered in the structure's order.", "The listed frequencies are harmonic, at Γ and transverse, with each degenerate set given once, and a negative one is imaginary. Stability away from Γ wasn't calculated.", "The remaining notes are on the crystal's structure and ground state.", "The gap in r²SCAN is typically 20 to 30% too narrow, by our tests."], "caution": "Some of these results are doubtful; see the notes after them.", "structure": {"cell": {"a": 7.594, "c": 18.588}, "sites": [["La", "9d", 0.5, 0, 0.5], ["Y", "3a", 0, 0, 0], ["Zr", "3b", 0, 0, 0.5], ["Zr", "9e", 0.5, 0, 0], ["O", "6c", 0, 0, 0.119], ["O", "18h", 0.1389, 0.8611, 0.4445], ["O", "18h", 0.1402, 0.8598, 0.6933]], "relaxed_in": "r²SCAN", "starting_structure": "a guess, made by putting other elements into another crystal's structure, and relaxing or resizing it with learned potentials"}, "values": {"static_permittivity": null, "electronic_permittivity": 4.44, "ionic_permittivity": null, "refractive_index": 2.11, "principal_refractive_indices": [2.105, 2.105, 2.108], "birefringence": 0.002, "reflectance_below_the_gap": 0.127, "electronic_polarisability_Å3_per_formula_unit": 39.4, "static_permittivity_tensor": null, "electronic_permittivity_tensor": [[4.43, 0, 0], [0, 4.43, 0], [0, 0, 4.44]], "born_charges_e": [{"site": "La", "mean": 4.11, "tensor": [[4.03, 0, 0], [0, 4.23, -0.15], [0, -0.13, 4.07]]}, {"site": "Y", "mean": 3.97, "tensor": [[3.83, 0, 0], [0, 3.83, 0], [0, 0, 4.26]]}, {"site": "Zr1", "mean": 5.64, "tensor": [[6.01, 0, 0], [0, 6.01, 0], [0, 0, 4.89]]}, {"site": "Zr2", "mean": 5.62, "tensor": [[5.94, 0, 0], [0, 5.08, 0.33], [0, 0.35, 5.83]]}, {"site": "O1", "mean": -2.76, "tensor": [[-2.74, 0, 0], [0, -2.74, 0], [0, 0, -2.78]]}, {"site": "O2", "mean": -2.79, "tensor": [[-2.72, 0.44, 0.58], [0.44, -2.21, -0.34], [0.58, -0.34, -3.42]]}, {"site": "O3", "mean": -2.76, "tensor": [[-2.64, -0.76, -0.21], [-0.76, -3.52, 0.12], [-0.23, 0.13, -2.13]]}], "infrared_active_frequencies_cm-1": [-80, 86, 96, 102, 116, 138, 147, 148, 175, 190, 206, 229, 253, 280, 296, 317, 333, 357, 362, 380, 388, 489, 495, 553], "permittivity_that_each_adds": null, "other_optical_frequencies_cm-1": [69, 128, 219, 255, 294, 296, 302, 313, 382, 391, 488, 506, 526, 552, 557, 561, 747, 748], "highest_polar_longitudinal_frequency_cm-1": 668}, "ground_state": {"method": "r²SCAN", "program": "dft", "energy_above_hull_meV_per_atom": 16, "magnetic_order": "none"}, "notes_on_the_results": {"notes": ["The static permittivity is too unsure to count as a result. A vibration at Γ is imaginary, at 80i cm⁻¹, so in r²SCAN the crystal would distort, unless zero-point motion or heat holds it. The ions' response holds only at a minimum. Moving the atoms along the vibration at 80i cm⁻¹ would lower the space group to Cm or C2, or further, depending on how its components are combined. From the electrons and the real vibrations alone, the static permittivity would be 29.2 in the plane of a and b and 27.9 along c, with a mean of 28.7. That leaves out a polar vibration that came out imaginary or at zero, so a real crystal's value may be far higher for a field along that vibration's dipole.", "The lowest optical vibration's kinetic energy is 75% Y and 16% O, and the highest one's 100% O.", "By site, the lowest vibration's kinetic energy is 75% Y and 15% O3.", "The structure's symmetry forbids piezoelectricity."], "on_the_method": {"known_error": "In our tests against measurements, in r²SCAN, electronic permittivities under 5, in transition metals' compounds, were typically 10% off (4 crystals)."}}, "run_times": {"this_property": ["r²SCAN DFPT Γ-point phonons, permittivity and Born charges with their ground state (22 atoms, 3×3×3 k-mesh, further k-points of its own for the field's response): 70 s on 16 vCPUs (Intel Xeon)."]}}